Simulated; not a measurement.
{"formula": "C10H6Cd2O10", "space_group": "C2/c", "property": "band gap", "method": {"name": "HSE06, without phonons or spin–orbit coupling, but for the values that name the coupling", "program": "dft", "known_error": "In our tests on crystals other than halides to which it gave 4 to 6 eV, HSE06 missed 14 measured band gaps by 0.4 eV on average, nearly always too narrow, and 28 edges of absorption by as much, either way."}, "notes": ["HSE06's band edges were sought on its k-mesh, at points where the ground state's bands lie at or near their edges, and where its own levels pointed to a narrower gap. So a place that symmetry doesn't fix is usually taken from those bands, and is only rough.", "Coordinates of k are in the reciprocal axes of the conventional cell."], "values": {"band_gap_eV": 4.02, "gap_type": "indirect, but nearly direct", "valence_top_at": "near k = (1, 0, −0.33)", "conduction_bottom_at": "Γ", "least_direct_gap_eV": 4.04, "least_direct_gap_at": "Γ", "band_gap_with_spin_orbit_eV": 4.02}, "structure": {"cell": {"a": 15.631, "b": 10.52, "c": 7.307, "beta": 112.14}, "sites": [["Cd", "8f", 0.19, 0.0862, 0.4654], ["H", "8f", 0.0301, 0.1509, 0.1223], ["H", "8f", 0.0752, 0.3976, 0.232], ["H", "8f", 0.121, 0.1799, 0.1007], ["C", "8f", 0.0426, 0.487, 0.2414], ["C", "8f", 0.0426, 0.2836, 0.7396], ["C", "8f", 0.0857, 0.3988, 0.7308], ["C", "8f", 0.0899, 0.1592, 0.7396], ["C", "8f", 0.1733, 0.4035, 0.6942], ["O", "8f", 0.0713, 0.0992, 0.5803], ["O", "8f", 0.0911, 0.1878, 0.1973], ["O", "8f", 0.1447, 0.1218, 0.9064], ["O", "8f", 0.1964, 0.3105, 0.6122], ["O", "8f", 0.2206, 0.4951, 0.2334]], "relaxed_in": "r²SCAN+rVV10", "starting_structure": "a measured one from the Crystallography Open Database"}, "ground_state": {"method": "r²SCAN+rVV10", "program": "dft", "energy_above_hull_meV_per_atom": 136, "band_gap_eV": 3.17, "magnetic_order": "none"}, "notes_on_the_results": {"notes": ["Spin–orbit coupling doesn't change the gap in r²SCAN on this structure, and so is taken not to change HSE06's."]}, "run_times": {"this_property": ["HSE06 single point with band energies (56 atoms, 12 k-points, bands at 3 k-points): 33 s on 16 vCPUs (AMD EPYC).", "r²SCAN single point, 2 runs (56 atoms): 9 s (24 k-points) and 18 s (75 k-points) on 16 vCPUs (AMD EPYC).", "r²SCAN single point with band energies, 2 runs (56 atoms, 24 k-points): 13 s (bands at 16 k-points) and 22 s (bands at 51 k-points) on 16 vCPUs (AMD EPYC).", "r²SCAN+SOC single point with band energies (56 atoms, 24 k-points, with a search for the band edges over many further k-points): 32 s on 16 vCPUs (AMD EPYC).", "Together these used 34 vCPU-minutes.", "Of these, the runs added for a study of the band edges with spin–orbit coupling (methods run: r²SCAN, r²SCAN+SOC) used 25 vCPU-minutes.", "A calculation may also rest on runs that weren't added for it."]}}